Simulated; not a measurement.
{"formula": "Ga2AlSb3", "space_group": "I-4m2", "property": "point defect", "of": {"defect": "Sb on Ga's site"}, "method": {"name": "r²SCAN+rVV10 supercell at one k-point, searched from several starting structures in PBEsol, corrected for its size, and set against HSE06's band edges", "program": "VASP 6.6.1, with our DFT code for the band edges and the permittivity, and pydefect 0.10.1 for the correction", "known_error": "This sort of defect wasn't checked systematically, but donors' levels deeper than 0.1 eV were 0.4 eV from measured ones on average, and anion vacancies' 0.6 eV; formation energies were 0.5 eV off for Schottky and Frenkel pairs, nearly all in halides, and a like calculation of neutral oxygen vacancies was 0.8 eV off."}, "notes": ["Charges from +2 to −4 were calculated, in a supercell of 54 atoms whose images lie 13.0 Å apart. There, at one mean-value k-point, away from Γ, VASP relaxed 29 defect structures with PBEsol, and then, with r²SCAN+rVV10, the best at each charge that the defect held. A relaxation stops, often at its first step in the second functional, once it is predicted to gain under 4 meV more in the first or 8 meV in the second, and that gain is counted. One that runs out of steps may have up to 50 meV left. The size correction (after Kumagai and Oba) uses a static permittivity of 14.3 to 14.4 by axis.", "The remaining notes are on the crystal's structure and ground state.", "Without spin–orbit coupling, a narrow gap in r²SCAN+rVV10 of a compound of Sb, Te, Hg or Tl can be too wide as well as too narrow.", "With spin–orbit coupling a gap in r²SCAN+rVV10 is usually too narrow, so it needn't be nearer the real one than the gap without."], "caution": "Some of these results are doubtful; see the notes after them.", "structure": {"cell": {"a": 4.329, "c": 18.37}, "sites": [["Ga", "4e", 0, 0, 0.3328], ["Al", "2a", 0, 0, 0], ["Sb", "2c", 0, 0.5, 0.25], ["Sb", "4f", 0, 0.5, 0.584]], "relaxed_in": "r²SCAN+rVV10", "starting_structure": "a guess, made by putting other elements into another crystal's structure, and relaxing or resizing it with learned potentials"}, "values": {"host_band_gap_eV": 1.18, "stable_charges": [2, 1, 0, -1], "transition_levels": [{"charges": "+2/+1", "above_valence_band_eV": 0.33, "below_conduction_band_eV": 0.85}, {"charges": "+1/0", "above_valence_band_eV": 0.76, "below_conduction_band_eV": 0.42}, {"charges": "0/-1", "above_valence_band_eV": 1.17, "below_conduction_band_eV": 0.01}], "formation_energy_with_fermi_level_at_valence_band_top_eV": {"+2": 0.63, "+1": 0.95, "0": 1.71, "-1": 2.88, "-2": 4.22, "-3": 5.76}, "formation_energy_with_fermi_level_in_mid_gap_eV": 1.54, "growth_for_these_energies": {"favours_the_defect": "most", "chemical_potentials_from_elements_at_0_K_eV": {"Sb": 0.0, "Ga": -0.41}, "in_equilibrium_with": ["elemental Sb", "solid GaSb from the Materials Project"]}, "opposite_growth": {"chemical_potentials_from_elements_at_0_K_eV": {"Sb": -0.41, "Ga": 0.0}, "in_equilibrium_with": ["elemental Ga", "solid GaSb from the Materials Project"], "adds_to_formation_energy_eV": 0.83}, "unpaired_electrons": {"+2": 0, "+1": 1, "0": 0, "-1": 1}}, "ground_state": {"method": "r²SCAN+rVV10", "program": "our DFT code", "energy_above_hull_meV_per_atom": 3, "magnetic_order": "none"}, "notes_on_the_results": {"notes": ["Aligned by the mean electrostatic potential, HSE06's valence-band top lies 0.16 eV below r²SCAN+rVV10's, and its conduction-band bottom 0.19 eV above r²SCAN+rVV10's, whose gap is 0.83 eV with the supercell's settings. These values leave out spin–orbit coupling, which narrows the ground state's gap by 0.21 eV. Unless it is said below, a deep level stays put while those edges move, so its depth changes by that edge's shift.", "At a charge of +2, it has 4 Sb at 2.84 Å, where Ga had 4 Sb at 2.65 Å. At a charge of +1, with one unpaired electron and 83% of the atoms' spin on five Sb, it has 4 Sb at 2.86 to 2.89 Å, where Ga had 4 Sb at 2.65 Å. At a charge of 0, it has 3 Sb at 2.82 Å, 2 Al at 3.29 to 3.32 Å and 1 Ga at 3.38 Å, where Ga had 4 Sb at 2.65 Å (of which 1 Sb is now 3.73 Å away), and lies 1.6 Å off the site. At a charge of −1, with one unpaired electron and 38% of the atoms' spin on one Sb, it has 3 Sb at 2.83 to 2.88 Å and 2 Al at 3.31 to 3.34 Å, where Ga had 4 Sb at 2.65 Å (of which 1 Sb is now 3.54 Å away), and lies 1.4 Å off the site.", "At a charge of −2 it or the atoms near it can rearrange, but the best such structure that was found misses being stable by 0.15 eV where it comes nearest: it has 1 Al at 2.80 Å and 4 Sb at 2.86 to 3.35 Å, where Ga had 4 Sb at 2.65 Å, and lies 1.3 Å off the site, and one Sb atom has moved 1.3 Å away from the defect's site, and two Sb have formed a bond of 3.30 Å.", "These energies put the crystal 3 meV per atom above its competing phases of other formulas, which is within the functional's error, so it is taken as level with them, which narrows the chemical potentials' range or fixes them.", "At a charge of 0 the defect can capture a hole from the valence-band top, which frees 0.76 eV. Its luminescence isn't settled, since with the atoms held the charge of +1 didn't stay on the defect, so these numbers are only for information. The atoms then move, by 19.2 amu^½ Å in mass-weighted distance, and give 0.82 eV to phonons, which is more than that, so it gives off no light. By the forces that set off that motion, the phonons' mean energy is 5 meV, and so the Huang–Rhys factor is 169. The two states' parabolas cross 0.00 eV up, which is the classical barrier to capture without light. Any error in HSE06's gap passes into these energies.", "With the Fermi level at the valence-band top, the formation energy is 7.43 eV at a charge of −4. By these runs that charge is never stable, and in a larger cell the defect may not keep it.", "At a charge of −3, where it isn't stable, the last carriers may be the band's own, which only so small a cell holds near the defect. The level (0/−1) lies inside r²SCAN's own conduction band, and would leave the gap if it moved with that edge to HSE06's. The level (0/−1) lies so near the conduction-band bottom that the charge −1 may not be stable. Only the nearest neighbours are listed, so longer bonds may be left out."]}, "run_times": {"this_property": ["Our DFT code, r²SCAN single point, 2 runs (6 atoms): 6 s (64 k-points) and 9 s (243 k-points) on 4 vCPUs (AMD EPYC).", "Our DFT code, r²SCAN single point with band energies, 3 runs (6 atoms, 147 k-points): from 7 s (bands at 4 k-points) to 14 s (bands at 92 k-points) on 4 vCPUs (AMD EPYC), summing to 29 s.", "Our DFT code, HSE06 single point with band energies (6 atoms, 147 k-points, bands at 3 k-points): 72 s on 16 vCPUs (AMD EPYC).", "Our DFT code, r²SCAN DFPT Γ-point phonons, permittivity and Born charges with their ground state (6 atoms, 147 k-points, 1,176-point k-mesh for the density and further k-points of its own for the field's response): 53 s on 16 vCPUs (AMD EPYC).", "pydefect, finite-size charge corrections, 33 runs: 2 to 3 s each on 4 vCPUs, summing to 68 s.", "Its runs, timed or not, include those on the perfect crystal, and any on an element, but not those behind its hull of competing phases."]}}